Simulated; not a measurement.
{"formula": "C2H5FeN2O2S", "space_group": "P2_1/c", "property": "band gap", "method": {"name": "HSE06, without phonons or spin–orbit coupling", "program": "dft", "known_error": "In our tests on 44 magnetic insulators of 3d metals, HSE06 missed the measured gap, mostly an edge of absorption, by 0.7 eV on average, and was usually too wide."}, "notes": ["HSE06's band edges were sought on its k-mesh, at points where the ground state's bands lie at or near their edges, and where its own levels pointed to a narrower gap. So a place that symmetry doesn't fix is usually taken from those bands, and is only rough.", "Excitations within a partly filled d shell can absorb light far below this gap.", "Coordinates of k are in the reciprocal axes of the conventional cell.", "The remaining notes are on the crystal's structure and ground state.", "r²SCAN+rVV10 can choose the wrong magnetic order, or give one to a crystal that really has none."], "caution": "Some of these results are doubtful; see the notes after them.", "structure": {"cell": {"a": 6.766, "b": 12.297, "c": 7.633, "beta": 114.05}, "sites": [["Fe", "4e", 0.0526, 0.0329, 0.3569], ["C", "4e", 0.403, 0.6291, 0.1627], ["C", "4e", 0.4742, 0.1689, 0.1337], ["O", "4e", 0.0727, 0.2438, 0.2304], ["O", "4e", 0.1774, 0.6035, 0.6266], ["N", "4e", 0.0586, 0.162, 0.302], ["N", "4e", 0.1196, 0.5542, 0.7277], ["H", "4e", 0.2756, 0.6852, 0.0773], ["H", "4e", 0.3387, 0.1155, 0.053], ["H", "4e", 0.4207, 0.6731, 0.4431], ["H", "4e", 0.4104, 0.2502, 0.1368], ["H", "4e", 0.5108, 0.6159, 0.0902], ["S", "4e", 0.2772, 0.0037, 0.6605]], "relaxed_in": "r²SCAN+rVV10", "starting_structure": "a measured one from the Crystallography Open Database"}, "values": {"band_gap_eV": 3.39, "gap_type": "indirect, but nearly direct", "valence_top_at": "Γ", "conduction_bottom_at": "near k = (0.33, 0.5, 0.33)", "least_direct_gap_eV": 3.41, "least_direct_gap_at": "Γ"}, "ground_state": {"method": "r²SCAN+rVV10", "program": "dft", "energy_above_hull_meV_per_atom": 447, "band_gap_eV": 1.91, "magnetic_order": "antiferromagnetic"}, "notes_on_the_results": {"notes": ["The moments change markedly in HSE06: one on Fe is 2.20 μB, against 1.03 μB in r²SCAN+rVV10.", "The remaining notes are on the crystal's structure and ground state.", "Its volume ends 5% smaller than in the measured structure from which it began. The calculation leaves out thermal and zero-point expansion."]}, "run_times": {"this_property": ["HSE06 single point with band energies (52 atoms, 18 k-points, bands at 8 k-points, spin-polarised): 2.4 min on 32 vCPUs (Intel Xeon)."]}}